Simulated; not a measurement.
{"formula": "MnPt2Cu", "space_group": "I4/mmm", "property": "magnetocrystalline anisotropy and orbital moments", "method": {"name": "r²SCAN with spin–orbit coupling, in the projected form, by second variation, summed by tetrahedra", "program": "dft", "known_error": "On 20 ferromagnetic metals in our tests, given their measured structures and orders, it had the measured easy direction for 16 and the anisotropy constant within a factor of two for 10, but another order can reverse its sign. r²SCAN has no unique form for spins that can tilt. On 60 random magnets with small cells, in the DFT code but with smearing, older PAW data and coarser k-meshes, the spin–orbit part in its multicollinear form, which we trust less, differed from the projected form's by a median of 21%, and had the other sign for 6. In the projected form, second variation came within 10% of self-consistent runs for 56 of the 58 of those that had both."}, "notes": ["In the calculated order, spins are opposed in half of the Mn–Mn pairs at 3.93 Å and in half at 4.58 Å. The real crystal's pattern can be another.", "With so heavy an element, second variation can be a third off a self-consistent result.", "The anisotropy is for 0 K, and includes the dipolar energy. We haven't tested the orbital moments against measurements.", "The remaining notes are on the crystal's structure and ground state.", "A non-collinear magnetic order, of which none was calculated, may be lower.", "r²SCAN can give a metal moments that are too large, or that the real one lacks, and can choose the wrong order."], "values": {"anisotropy_constant_MJ_per_m3": 4.71, "anisotropy_energy_meV_per_magnetic_atom": 1.7, "easy_axis": "[0 1 −0.82]", "hard_axis": "[0 1 0.35]", "direction_is_clear_of_the_k_point_error": true, "orbital_moments_μB": {"spins along [0 1 −0.82]": {"Mn": 0.029, "Pt": -0.014}, "spins along a": {"Mn": 0.038, "Pt": 0.0}}}, "structure": {"cell": {"a": 3.929, "c": 7.295}, "sites": [["Mn", "2a", 0, 0, 0], ["Pt", "4d", 0, 0.5, 0.25], ["Cu", "2b", 0, 0, 0.5]], "relaxed_in": "r²SCAN", "starting_structure": "a calculated one from the Alexandria database"}, "ground_state": {"method": "r²SCAN", "program": "dft", "energy_above_hull_meV_per_atom": 0, "magnetic_order": "antiferromagnetic"}, "notes_on_the_results": {"notes": ["Spin–orbit coupling is added to the collinear state by second variation. In r²SCAN the spin moments within atomic spheres are Mn ±3.97, Pt ±0.04 μB.", "The easiest direction is [0 1 −0.82]. Spins along a cost 1.66 meV per magnetic atom more, and along [0 1 0.35], the hardest, 3.58. The barrier between the first two is K = 4.71 MJ/m³, to within about 0.19 from the k-points and how they are summed. The order has less symmetry than the crystal, and this is for the domain whose spins are reversed by the shortest step along b and kept by that along a.", "In meV per magnetic atom, the energy along a less that along [0 1 −0.82] is made of +1.75 from spin–orbit coupling in second variation with smearing, −0.01 from removing the smearing and −0.07 from the dipolar fields between the atoms (without a sample's shape). Half the change in each element's spin–orbit energy is Mn −0.33, Pt +1.60, Cu +0.05. That splits what two elements cause together equally between them, and would add up to the first part if second order were exact.", "Orbital moments are means over a site's atoms, projected on orthogonalised (Löwdin) atomic orbitals, in second variation, and positive where parallel to the atom's spin.", "The dipolar part is summed over the spin density of the run without spin–orbit coupling. It leaves out each atom's field on itself, taking an atom to be all the points that lie nearest to it. With touching spheres as the atoms, it would be −0.08 meV per magnetic atom, in place of −0.07.", "In its projected form, r²SCAN sees the spin density only along the direction that is being tested, so a tilt of the spins away from that direction has no exchange field.", "The finest k-mesh has 3,240 points. The directions' energies are summed on it by tetrahedra, which have no smearing but converge more slowly with the k-mesh. The density, the spin and orbital moments and the elements' shares have a Gaussian smearing of 0.1 eV. The PAW data and the cutoff, of 627 eV, are the defaults of the DFT code."]}, "run_times": {"this_property": ["r²SCAN single point (8 atoms, 405 k-points, spin-polarised): 48 s on 8 vCPUs (Intel Xeon).", "NumPy and SciPy, dipolar sum over the spin density: 5 s on 8 vCPUs (Intel Xeon).", "r²SCAN single point with force-theorem magnetic anisotropy, continued from the converged state (8 atoms, 405 k-points, 3,240-point k-mesh for the non-self-consistent bands, spin-polarised): 10 min on 8 vCPUs (Intel Xeon).", "Together these used 87 vCPU-minutes."]}}